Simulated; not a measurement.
{"material": "amorphous Be₀.₇Ga₀.₃O₁.₁₅ on GaN", "family": "amorphous insulators on GaN and silicon carbide", "design": {"channel": "GaN", "host": "Be", "guest": "Ga", "share": 0.3, "nitrogen": 0}, "what": "one periodic stack of amorphous Be₀.₇Ga₀.₃O₁.₁₅ and GaN(0001), with two interfaces", "formula": "Be47Ga140H18N120O86", "method": "Quenched from the melt with the learned potential PET-MAD, and partly relaxed in r²SCAN with the channel's inner planes held. The barriers use this stack's line-up, HSE06 edges for the channel, and dielectric-dependent PBE0 edges for the vibrating glass. The channel is two mirrored halves, whose backs are capped with hydrogen and face each other across a gap.", "check_against_measurements": {"summary": "Barriers for holes were compared with 18 photoemission values from three groups, mostly of simple oxides on GaN. A change of insulator within one group's values was 0.63 eV off, against 1.03 eV for predicting no change, but among the metal oxides alone it was hardly better than predicting no change. Barriers for electrons failed the same check (1.6 eV off, no better than no change), and oxynitrides, the interface's own dipole and the other properties are unchecked.", "properties": {"barrier for holes": {"bar": "missed, with an error in a change of 0.63 eV, where 0.5 was allowed and predicting no change gives 1.03", "least_change_taken_as_resolved": "0.65 eV"}}, "failed": {"barrier for electrons": "an error in a change of 1.63 eV, against a bar of 0.50 and 1.60 for predicting no change"}}, "known_limit": "Against 12 measured cases on GaN and SiC, ten of this method's conduction edges were within about 0.8 eV, as often high as low. MgO's was about 3 eV too low, and that of an oxide of Al and Ti 1.5 eV too high. So a change in the barrier for electrons between insulators was no better than predicting none.", "caveats": ["By our own rule, a cell is partly crystallised if its cations' strongest Bragg peak is over half a perfect crystal's. Glassy ones have 0.15 to 0.4 of it, and some lie between.", "The hybrid's gaps of these glasses can miss those of real films by about 2 eV either way. Silica's is 9.9 eV against a measured 8.9 (Afanas'ev and Stesmans, 2000), and MgO's barriers on GaN are 2.3 eV for holes and 0.1 for electrons, against a measured 1.2 and 2.8 (Supardan and colleagues, 2019)."], "quench_ps": 14.4, "partly_crystallised": false, "strongest_bragg_peak_of_the_cations": 0.16, "barriers_ev": {"electrons": 2.074, "holes": 1.252}, "r2scan_gap_at_one_k_point_ev": 2.233, "largest_force_left_ev_angstrom": 0.097, "structure_from_learned_potential": {"lattice_angstrom": [[9.567, 5.524, 0.0], [-9.567, 5.524, 0.0], [0.0, 0.0, 45.214]], "sites_fractional": [["Ga", 0.9947, 0.5015, 0.6215], ["Ga", 0.1616, 0.8322, 0.6186], ["Ga", 0.0012, 0.0059, 0.6199], ["Ga", 0.166, 0.3375, 0.6193], ["Ga", 0.3365, 0.6717, 0.6223], ["Ga", 0.3291, 0.1704, 0.6189], ["Ga", 0.4981, 0.5033, 0.6167], ["Ga", 0.6742, 0.8407, 0.6217], ["Ga", 0.4974, 0.0051, 0.618], ["Ga", 0.6619, 0.3372, 0.6209], ["Ga", 0.8243, 0.6649, 0.6184], ["Ga", 0.8269, 0.1722, 0.6247], ["N", 0.1665, 0.6651, 0.607], ["N", 0.3274, 0.0005, 0.6054], ["N", 0.1646, 0.1705, 0.6054], ["N", 0.3312, 0.5066, 0.6057], ["N", 0.5034, 0.838, 0.6077], ["N", 0.4962, 0.3345, 0.6047], ["N", 0.664, 0.6727, 0.6049], ["N", 0.8359, 0.0114, 0.6072], ["N", 0.6652, 0.1713, 0.6066], ["N", 0.8292, 0.4995, 0.6056], ["N", 0.9948, 0.8342, 0.6065], ["N", 0.9954, 0.3344, 0.6084], ["Ga", 0.1668, 0.6655, 0.5634], ["Ga", 0.3325, 0.0001, 0.5624], ["Ga", 0.1665, 0.167, 0.5625], ["Ga", 0.3328, 0.5013, 0.5627], ["Ga", 0.5006, 0.8331, 0.5636], ["Ga", 0.5, 0.333, 0.5623], ["Ga", 0.6668, 0.6681, 0.5623], ["Ga", 0.8335, 0.0023, 0.5638], ["Ga", 0.6678, 0.1679, 0.5633], ["Ga", 0.8327, 0.4993, 0.5629], ["Ga", 0.9992, 0.8336, 0.5629], ["Ga", 0.9983, 0.3328, 0.5641], ["N", 0.0, 0.5, 0.5489], ["N", 0.1667, 0.8333, 0.5489], ["N", 0.0, 0.0, 0.5489], ["N", 0.1667, 0.3333, 0.5489], ["N", 0.3333, 0.6667, 0.5489], ["N", 0.3333, 0.1667, 0.5489], ["N", 0.5, 0.5, 0.5489], ["N", 0.6667, 0.8333, 0.5489], ["N", 0.5, 0.0, 0.5489], ["N", 0.6667, 0.3333, 0.5489], ["N", 0.8333, 0.6667, 0.5489], ["N", 0.8333, 0.1667, 0.5489], ["Ga", 0.0, 0.5, 0.5057], ["Ga", 0.1667, 0.8333, 0.5057], ["Ga", 0.0, 0.0, 0.5057], ["Ga", 0.1667, 0.3333, 0.5057], ["Ga", 0.3333, 0.6667, 0.5057], ["Ga", 0.3333, 0.1667, 0.5057], ["Ga", 0.5, 0.5, 0.5057], ["Ga", 0.6667, 0.8333, 0.5057], ["Ga", 0.5, 0.0, 0.5057], ["Ga", 0.6667, 0.3333, 0.5057], ["Ga", 0.8333, 0.6667, 0.5057], ["Ga", 0.8333, 0.1667, 0.5057], ["N", 0.1667, 0.6667, 0.4915], ["N", 0.3333, 1.0, 0.4915], ["N", 0.1667, 0.1667, 0.4915], ["N", 0.3333, 0.5, 0.4915], ["N", 0.5, 0.8333, 0.4915], ["N", 0.5, 0.3333, 0.4915], ["N", 0.6667, 0.6667, 0.4915], ["N", 0.8333, 1.0, 0.4915], ["N", 0.6667, 0.1667, 0.4915], ["N", 0.8333, 0.5, 0.4915], ["N", 0.0, 0.8333, 0.4915], ["N", 1.0, 0.3333, 0.4915], ["Ga", 0.1667, 0.6667, 0.4482], ["Ga", 0.3333, 1.0, 0.4482], ["Ga", 0.1667, 0.1667, 0.4482], ["Ga", 0.3333, 0.5, 0.4482], ["Ga", 0.5, 0.8333, 0.4482], ["Ga", 0.5, 0.3333, 0.4482], ["Ga", 0.6667, 0.6667, 0.4482], ["Ga", 0.8333, 1.0, 0.4482], ["Ga", 0.6667, 0.1667, 0.4482], ["Ga", 0.8333, 0.5, 0.4482], ["Ga", 0.0, 0.8333, 0.4482], ["Ga", 1.0, 0.3333, 0.4482], ["N", 0.0, 0.5, 0.4341], ["N", 0.1667, 0.8333, 0.4341], ["N", 0.0, 0.0, 0.4341], ["N", 0.1667, 0.3333, 0.4341], ["N", 0.3333, 0.6667, 0.4341], ["N", 0.3333, 0.1667, 0.4341], ["N", 0.5, 0.5, 0.4341], ["N", 0.6667, 0.8333, 0.4341], ["N", 0.5, 0.0, 0.4341], ["N", 0.6667, 0.3333, 0.4341], ["N", 0.8333, 0.6667, 0.4341], ["N", 0.8333, 0.1667, 0.4341], ["Ga", 0.0, 0.5, 0.3908], ["Ga", 0.1667, 0.8333, 0.3908], ["Ga", 0.0, 0.0, 0.3908], ["Ga", 0.1667, 0.3333, 0.3908], ["Ga", 0.3333, 0.6667, 0.3908], ["Ga", 0.3333, 0.1667, 0.3908], ["Ga", 0.5, 0.5, 0.3908], ["Ga", 0.6667, 0.8333, 0.3908], ["Ga", 0.5, 0.0, 0.3908], ["Ga", 0.6667, 0.3333, 0.3908], ["Ga", 0.8333, 0.6667, 0.3908], ["Ga", 0.8333, 0.1667, 0.3908], ["N", 0.1667, 0.6667, 0.3766], ["N", 0.3333, 1.0, 0.3766], ["N", 0.1667, 0.1667, 0.3766], ["N", 0.3333, 0.5, 0.3766], ["N", 0.5, 0.8333, 0.3766], ["N", 0.5, 0.3333, 0.3766], ["N", 0.6667, 0.6667, 0.3766], ["N", 0.8333, 1.0, 0.3766], ["N", 0.6667, 0.1667, 0.3766], ["N", 0.8333, 0.5, 0.3766], ["N", 0.0, 0.8333, 0.3766], ["N", 1.0, 0.3333, 0.3766], ["H", 0.3333, 1.0, 0.3541], ["H", 0.1667, 0.1667, 0.3541], ["H", 0.3333, 0.5, 0.3541], ["H", 0.5, 0.8333, 0.3541], ["H", 0.6667, 0.6667, 0.3541], ["H", 0.6667, 0.1667, 0.3541], ["H", 0.8333, 0.5, 0.3541], ["H", 0.0, 0.8333, 0.3541], ["H", 1.0, 0.3333, 0.3541], ["Ga", 0.0026, 0.5058, 0.001], ["Ga", 0.1788, 0.8343, 1.0], ["Ga", 0.0072, 0.0051, 0.9999], ["Ga", 0.1684, 0.3373, 0.0009], ["Ga", 0.3323, 0.6596, 0.0009], ["Ga", 0.3396, 0.1679, 0.9995], ["Ga", 0.5092, 0.4949, 0.999], ["Ga", 0.6657, 0.8316, 0.0066], ["Ga", 0.508, 0.9964, 0.0002], ["Ga", 0.6727, 0.3382, 0.9969], ["Ga", 0.8334, 0.6816, 0.9979], ["Ga", 0.8331, 0.1698, 0.0004], ["N", 0.171, 0.6675, 0.0156], ["N", 0.3426, 0.0021, 0.0146], ["N", 0.1709, 0.1701, 0.0138], ["N", 0.3414, 0.4975, 0.0135], ["N", 0.4973, 0.8268, 0.0159], ["N", 0.5055, 0.33, 0.0145], ["N", 0.6654, 0.6656, 0.0155], ["N", 0.8348, 0.0005, 0.014], ["N", 0.6676, 0.1677, 0.0137], ["N", 0.8348, 0.5114, 0.0122], ["N", 0.0084, 0.8379, 0.0123], ["N", 0.9982, 0.335, 0.0149], ["Ga", 0.1671, 0.667, 0.058], ["Ga", 0.3348, 0.0007, 0.0573], ["Ga", 0.168, 0.1674, 0.0572], ["Ga", 0.3351, 0.4997, 0.0571], ["Ga", 0.4982, 0.8326, 0.0588], ["Ga", 0.5009, 0.3323, 0.0571], ["Ga", 0.6663, 0.6646, 0.0584], ["Ga", 0.8348, 0.0015, 0.058], ["Ga", 0.6664, 0.1674, 0.057], ["Ga", 0.8328, 0.5013, 0.0563], ["Ga", 0.0012, 0.8333, 0.0566], ["Ga", 0.9997, 0.3338, 0.0577], ["N", 0.0, 0.5, 0.0716], ["N", 0.1667, 0.8333, 0.0716], ["N", 0.0, 0.0, 0.0716], ["N", 0.1667, 0.3333, 0.0716], ["N", 0.3333, 0.6667, 0.0716], ["N", 0.3333, 0.1667, 0.0716], ["N", 0.5, 0.5, 0.0716], ["N", 0.6667, 0.8333, 0.0716], ["N", 0.5, 0.0, 0.0716], ["N", 0.6667, 0.3333, 0.0716], ["N", 0.8333, 0.6667, 0.0716], ["N", 0.8333, 0.1667, 0.0716], ["Ga", 0.0, 0.5, 0.1149], ["Ga", 0.1667, 0.8333, 0.1149], ["Ga", 0.0, 0.0, 0.1149], ["Ga", 0.1667, 0.3333, 0.1149], ["Ga", 0.3333, 0.6667, 0.1149], ["Ga", 0.3333, 0.1667, 0.1149], ["Ga", 0.5, 0.5, 0.1149], ["Ga", 0.6667, 0.8333, 0.1149], ["Ga", 0.5, 0.0, 0.1149], ["Ga", 0.6667, 0.3333, 0.1149], ["Ga", 0.8333, 0.6667, 0.1149], ["Ga", 0.8333, 0.1667, 0.1149], ["N", 0.1667, 0.6667, 0.129], ["N", 0.3333, 1.0, 0.129], ["N", 0.1667, 0.1667, 0.129], ["N", 0.3333, 0.5, 0.129], ["N", 0.5, 0.8333, 0.129], ["N", 0.5, 0.3333, 0.129], ["N", 0.6667, 0.6667, 0.129], ["N", 0.8333, 1.0, 0.129], ["N", 0.6667, 0.1667, 0.129], ["N", 0.8333, 0.5, 0.129], ["N", 0.0, 0.8333, 0.129], ["N", 1.0, 0.3333, 0.129], ["Ga", 0.1667, 0.6667, 0.1723], ["Ga", 0.3333, 1.0, 0.1723], ["Ga", 0.1667, 0.1667, 0.1723], ["Ga", 0.3333, 0.5, 0.1723], ["Ga", 0.5, 0.8333, 0.1723], ["Ga", 0.5, 0.3333, 0.1723], ["Ga", 0.6667, 0.6667, 0.1723], ["Ga", 0.8333, 1.0, 0.1723], ["Ga", 0.6667, 0.1667, 0.1723], ["Ga", 0.8333, 0.5, 0.1723], ["Ga", 0.0, 0.8333, 0.1723], ["Ga", 1.0, 0.3333, 0.1723], ["N", 0.0, 0.5, 0.1865], ["N", 0.1667, 0.8333, 0.1865], ["N", 0.0, 0.0, 0.1865], ["N", 0.1667, 0.3333, 0.1865], ["N", 0.3333, 0.6667, 0.1865], ["N", 0.3333, 0.1667, 0.1865], ["N", 0.5, 0.5, 0.1865], ["N", 0.6667, 0.8333, 0.1865], ["N", 0.5, 0.0, 0.1865], ["N", 0.6667, 0.3333, 0.1865], ["N", 0.8333, 0.6667, 0.1865], ["N", 0.8333, 0.1667, 0.1865], ["Ga", 0.0, 0.5, 0.2298], ["Ga", 0.1667, 0.8333, 0.2298], ["Ga", 0.0, 0.0, 0.2298], ["Ga", 0.1667, 0.3333, 0.2298], ["Ga", 0.3333, 0.6667, 0.2298], ["Ga", 0.3333, 0.1667, 0.2298], ["Ga", 0.5, 0.5, 0.2298], ["Ga", 0.6667, 0.8333, 0.2298], ["Ga", 0.5, 0.0, 0.2298], ["Ga", 0.6667, 0.3333, 0.2298], ["Ga", 0.8333, 0.6667, 0.2298], ["Ga", 0.8333, 0.1667, 0.2298], ["N", 0.1667, 0.6667, 0.2439], ["N", 0.3333, 1.0, 0.2439], ["N", 0.1667, 0.1667, 0.2439], ["N", 0.3333, 0.5, 0.2439], ["N", 0.5, 0.8333, 0.2439], ["N", 0.5, 0.3333, 0.2439], ["N", 0.6667, 0.6667, 0.2439], ["N", 0.8333, 1.0, 0.2439], ["N", 0.6667, 0.1667, 0.2439], ["N", 0.8333, 0.5, 0.2439], ["N", 0.0, 0.8333, 0.2439], ["N", 1.0, 0.3333, 0.2439], ["H", 0.3333, 1.0, 0.2665], ["H", 0.1667, 0.1667, 0.2665], ["H", 0.3333, 0.5, 0.2665], ["H", 0.5, 0.8333, 0.2665], ["H", 0.6667, 0.6667, 0.2665], ["H", 0.6667, 0.1667, 0.2665], ["H", 0.8333, 0.5, 0.2665], ["H", 0.0, 0.8333, 0.2665], ["H", 1.0, 0.3333, 0.2665], ["O", 0.3376, 0.9043, 0.7133], ["Be", 0.1877, 0.2849, 0.8948], ["O", 0.2425, 0.8658, 0.961], ["Be", 0.5857, 0.4674, 0.8427], ["Be", 0.1472, 0.3624, 0.6917], ["Be", 0.581, 0.9293, 0.7786], ["O", 0.1057, 0.3216, 0.807], ["O", 0.9613, 0.4998, 0.6621], ["O", 0.5784, 0.4764, 0.9624], ["Ga", 0.1728, 0.1198, 0.6857], ["O", 0.4682, 0.002, 0.8702], ["O", 0.9244, 0.8654, 0.7661], ["O", 0.152, 0.803, 0.6593], ["O", 0.0481, 0.0398, 0.8123], ["O", 0.2288, 0.061, 0.7168], ["Be", 0.3766, 0.3594, 0.8676], ["O", 0.7629, 0.9325, 0.9263], ["O", 0.5844, 0.5723, 0.9143], ["Be", 0.5839, 0.5715, 0.7236], ["Ga", 0.4077, 0.1123, 0.8498], ["O", 0.1908, 0.1871, 0.7656], ["Ga", 0.9671, 0.6607, 0.6761], ["O", 0.9285, 0.981, 0.872], ["Be", 0.3066, 0.5376, 0.7323], ["Be", 0.3024, 0.0169, 0.9472], ["Ga", 0.3046, 0.8106, 0.7481], ["Be", 0.6443, 0.3404, 0.8766], ["O", 0.6212, 0.4796, 0.7041], ["Ga", 0.9569, 0.738, 0.7464], ["O", 0.4849, 0.7636, 0.8463], ["O", 0.6259, 0.3362, 0.7688], ["Ga", 0.8323, 0.9494, 0.7492], ["Ga", 0.7939, 0.1443, 0.7908], ["O", 0.3629, 0.0681, 0.7562], ["O", 0.3638, 0.7083, 0.6646], ["Be", 0.8282, 0.6098, 0.8854], ["Be", 0.4008, 0.5971, 0.8382], ["Ga", 0.885, 0.4852, 0.9374], ["Be", 0.355, 0.4404, 0.6714], ["O", 0.3844, 0.547, 0.803], ["O", 0.7944, 0.7444, 0.961], ["O", 0.3793, 0.008, 0.9201], ["O", 0.8026, 0.2007, 0.666], ["O", 0.8264, 0.5932, 0.9202], ["Be", 0.0452, 0.3943, 0.7382], ["O", 0.853, 0.2986, 0.8136], ["Ga", 0.7922, 0.3905, 0.7482], ["Be", 0.3521, 0.9047, 0.8939], ["O", 0.15, 0.5, 0.912], ["O", 0.2174, 0.8181, 0.8237], ["O", 0.7969, 0.6317, 0.6586], ["O", 0.2507, 0.5363, 0.8526], ["O", 0.3134, 0.6445, 0.9599], ["O", 0.8357, 0.934, 0.709], ["O", 0.9402, 0.7448, 0.8686], ["O", 0.6518, 0.1089, 0.9175], ["O", 0.8053, 0.8103, 0.8243], ["Ga", 0.3778, 0.8203, 0.9435], ["O", 0.8827, 0.3467, 0.9155], ["O", 0.9793, 0.7566, 0.7077], ["Be", 0.5109, 0.5522, 0.7889], ["Be", 0.6545, 0.1043, 0.8802], ["O", 0.4416, 0.0682, 0.8133], ["Be", 0.2242, 0.4728, 0.793], ["O", 0.5738, 0.7006, 0.7068], ["Be", 0.527, 0.1391, 0.9173], ["O", 0.02, 0.0157, 0.6613], ["O", 0.5549, 0.5422, 0.757], ["O", 0.5473, 0.9434, 0.9622], ["Be", 0.243, 0.1003, 0.7503], ["Be", 0.547, 0.8047, 0.7295], ["O", 0.5003, 0.5088, 0.6573], ["O", 0.8265, 0.1517, 0.9586], ["O", 0.1943, 0.4252, 0.752], ["Be", 0.8588, 0.8242, 0.8612], ["Ga", 0.1221, 0.8289, 0.8571], ["Be", 0.7002, 0.6105, 0.9387], ["Be", 0.6373, 0.3467, 0.6972], ["Ga", 0.6369, 0.0994, 0.6889], ["Ga", 0.0878, 0.0891, 0.8512], ["O", 0.4729, 0.2991, 0.8522], ["Ga", 0.4853, 0.3816, 0.9271], ["O", 0.4749, 0.0222, 0.659], ["O", 0.373, 0.6984, 0.7307], ["Be", 0.5883, 0.6198, 0.883], ["O", 0.1405, 0.2373, 0.7093], ["O", 0.6109, 0.3211, 0.6602], ["Be", 0.1633, 0.5085, 0.947], ["Be", 0.512, 0.8706, 0.8723], ["Ga", 0.5209, 0.1536, 0.778], ["O", 0.0352, 0.3951, 0.7045], ["O", 0.3438, 0.1607, 0.9592], ["Be", 0.1286, 0.3757, 0.8448], ["Be", 0.7894, 0.6648, 0.8151], ["O", 0.6406, 0.8582, 0.757], ["O", 0.9232, 0.1151, 0.7707], ["Be", 0.8791, 0.9394, 0.6771], ["O", 0.2026, 0.7754, 0.8852], ["O", 0.3266, 0.1671, 0.6602], ["Be", 0.8489, 0.3007, 0.8483], ["O", 0.1198, 0.5404, 0.7986], ["Be", 0.6588, 0.4939, 0.7719], ["O", 0.0375, 0.5364, 0.9611], ["Be", 0.8487, 0.8911, 0.9467], ["Be", 0.9007, 0.365, 0.6857], ["Be", 0.0087, 0.3574, 0.8974], ["Ga", 0.6749, 0.8642, 0.8381], ["O", 0.6821, 0.9785, 0.8727], ["O", 0.6378, 0.5387, 0.808], ["O", 0.9921, 0.3498, 0.8623], ["O", 0.595, 0.9296, 0.7029], ["Be", 0.0751, 0.1674, 0.7904], ["O", 0.8159, 0.565, 0.7577], ["Ga", 0.3254, 0.8484, 0.6758], ["Be", 0.9472, 0.8824, 0.8017], ["O", 0.7121, 0.4984, 0.8654], ["Be", 0.3616, 0.907, 0.8086], ["O", 0.5163, 0.1724, 0.7033], ["O", 0.2032, 0.3529, 0.659], ["O", 0.2155, 0.0244, 0.8599], ["O", 0.9895, 0.0188, 0.959], ["Be", 0.7703, 0.2395, 0.9369], ["O", 0.7092, 0.7687, 0.8758], ["O", 0.4117, 0.8577, 0.7816], ["O", 0.9356, 0.3684, 0.7613], ["O", 0.9467, 0.7189, 0.8083], ["O", 0.0418, 0.2287, 0.9067], ["O", 0.3363, 0.3302, 0.9028], ["O", 0.1979, 0.2791, 0.8592], ["Be", 0.6418, 0.5311, 0.6718], ["O", 0.7352, 0.8677, 0.6601], ["O", 0.3267, 0.4951, 0.7007], ["O", 0.1242, 0.7476, 0.76], ["O", 0.7055, 0.2473, 0.8644], ["Be", 0.1769, 0.275, 0.7421], ["O", 0.6741, 0.9753, 0.8087], ["O", 0.7352, 0.3342, 0.9593], ["Be", 0.6857, 0.0109, 0.9395], ["Be", 0.3705, 0.0584, 0.7209], ["O", 0.564, 0.2871, 0.908], ["O", 0.1427, 0.3534, 0.9612], ["Be", 0.4176, 0.6585, 0.6938], ["Ga", 0.2463, 0.632, 0.8847], ["O", 0.4844, 0.5231, 0.8575], ["Be", 0.4695, 0.1775, 0.6696], ["Ga", 0.0872, 0.6826, 0.7989], ["Ga", 0.0051, 0.1853, 0.9447], ["O", 0.777, 0.3508, 0.7081], ["Be", 0.9972, 0.3853, 0.7966], ["Be", 0.7778, 0.9293, 0.8911], ["O", 0.4156, 0.7928, 0.9031], ["Be", 0.6811, 0.8548, 0.693], ["O", 0.6435, 0.0976, 0.7656]]}, "structure_after_r2scan": {"lattice_angstrom": [[9.567, 5.524, 0.0], [-9.567, 5.524, 0.0], [0.0, 0.0, 45.214]], "sites_fractional": [["Ga", 0.9947, 0.5, 0.6217], ["Ga", 0.1624, 0.8312, 0.619], ["Ga", 0.0015, 0.0047, 0.6201], ["Ga", 0.1664, 0.3364, 0.6195], ["Ga", 0.3368, 0.6702, 0.6226], ["Ga", 0.3294, 0.1689, 0.6192], ["Ga", 0.4987, 0.5022, 0.6171], ["Ga", 0.6743, 0.8397, 0.6217], ["Ga", 0.498, 0.004, 0.6184], ["Ga", 0.6617, 0.335, 0.621], ["Ga", 0.8247, 0.6639, 0.6187], ["Ga", 0.8273, 0.1707, 0.6247], ["N", 0.1668, 0.6639, 0.607], ["N", 0.3281, 0.9995, 0.6055], ["N", 0.1652, 0.1695, 0.6055], ["N", 0.3319, 0.5054, 0.6058], ["N", 0.5033, 0.8368, 0.6077], ["N", 0.4963, 0.3334, 0.6048], ["N", 0.6645, 0.6717, 0.605], ["N", 0.8364, 0.0101, 0.6072], ["N", 0.6656, 0.1697, 0.6065], ["N", 0.8293, 0.4984, 0.6057], ["N", 0.9955, 0.8331, 0.6066], ["N", 0.9959, 0.3333, 0.6084], ["Ga", 0.1669, 0.6654, 0.5636], ["Ga", 0.3326, 0.0001, 0.5627], ["Ga", 0.1666, 0.167, 0.5627], ["Ga", 0.3329, 0.5013, 0.5629], ["Ga", 0.5007, 0.8331, 0.5638], ["Ga", 0.5, 0.333, 0.5625], ["Ga", 0.6668, 0.668, 0.5625], ["Ga", 0.8337, 0.0023, 0.5639], ["Ga", 0.6677, 0.1678, 0.5635], ["Ga", 0.8326, 0.4992, 0.5631], ["Ga", 0.9993, 0.8334, 0.5631], ["Ga", 0.9984, 0.3327, 0.5642], ["N", 0.0, 0.5, 0.5489], ["N", 0.1667, 0.8333, 0.5489], ["N", 0.0, 0.0, 0.5489], ["N", 0.1667, 0.3333, 0.5489], ["N", 0.3333, 0.6667, 0.5489], ["N", 0.3333, 0.1667, 0.5489], ["N", 0.5, 0.5, 0.5489], ["N", 0.6667, 0.8333, 0.5489], ["N", 0.5, 0.0, 0.5489], ["N", 0.6667, 0.3333, 0.5489], ["N", 0.8333, 0.6667, 0.5489], ["N", 0.8333, 0.1667, 0.5489], ["Ga", 0.0, 0.5, 0.5057], ["Ga", 0.1667, 0.8333, 0.5057], ["Ga", 0.0, 0.0, 0.5057], ["Ga", 0.1667, 0.3333, 0.5057], ["Ga", 0.3333, 0.6667, 0.5057], ["Ga", 0.3333, 0.1667, 0.5057], ["Ga", 0.5, 0.5, 0.5057], ["Ga", 0.6667, 0.8333, 0.5057], ["Ga", 0.5, 0.0, 0.5057], ["Ga", 0.6667, 0.3333, 0.5057], ["Ga", 0.8333, 0.6667, 0.5057], ["Ga", 0.8333, 0.1667, 0.5057], ["N", 0.1667, 0.6667, 0.4915], ["N", 0.3333, 1.0, 0.4915], ["N", 0.1667, 0.1667, 0.4915], ["N", 0.3333, 0.5, 0.4915], ["N", 0.5, 0.8333, 0.4915], ["N", 0.5, 0.3333, 0.4915], ["N", 0.6667, 0.6667, 0.4915], ["N", 0.8333, 1.0, 0.4915], ["N", 0.6667, 0.1667, 0.4915], ["N", 0.8333, 0.5, 0.4915], ["N", 0.0, 0.8333, 0.4915], ["N", 1.0, 0.3333, 0.4915], ["Ga", 0.1667, 0.6667, 0.4482], ["Ga", 0.3333, 1.0, 0.4482], ["Ga", 0.1667, 0.1667, 0.4482], ["Ga", 0.3333, 0.5, 0.4482], ["Ga", 0.5, 0.8333, 0.4482], ["Ga", 0.5, 0.3333, 0.4482], ["Ga", 0.6667, 0.6667, 0.4482], ["Ga", 0.8333, 1.0, 0.4482], ["Ga", 0.6667, 0.1667, 0.4482], ["Ga", 0.8333, 0.5, 0.4482], ["Ga", 0.0, 0.8333, 0.4482], ["Ga", 1.0, 0.3333, 0.4482], ["N", 0.0, 0.5, 0.4341], ["N", 0.1667, 0.8333, 0.4341], ["N", 0.0, 0.0, 0.4341], ["N", 0.1667, 0.3333, 0.4341], ["N", 0.3333, 0.6667, 0.4341], ["N", 0.3333, 0.1667, 0.4341], ["N", 0.5, 0.5, 0.4341], ["N", 0.6667, 0.8333, 0.4341], ["N", 0.5, 0.0, 0.4341], ["N", 0.6667, 0.3333, 0.4341], ["N", 0.8333, 0.6667, 0.4341], ["N", 0.8333, 0.1667, 0.4341], ["Ga", 0.0, 0.5, 0.3908], ["Ga", 0.1667, 0.8333, 0.3908], ["Ga", 0.0, 0.0, 0.3908], ["Ga", 0.1667, 0.3333, 0.3908], ["Ga", 0.3333, 0.6667, 0.3908], ["Ga", 0.3333, 0.1667, 0.3908], ["Ga", 0.5, 0.5, 0.3908], ["Ga", 0.6667, 0.8333, 0.3908], ["Ga", 0.5, 0.0, 0.3908], ["Ga", 0.6667, 0.3333, 0.3908], ["Ga", 0.8333, 0.6667, 0.3908], ["Ga", 0.8333, 0.1667, 0.3908], ["N", 0.1667, 0.6667, 0.3766], ["N", 0.3333, 1.0, 0.3766], ["N", 0.1667, 0.1667, 0.3766], ["N", 0.3333, 0.5, 0.3766], ["N", 0.5, 0.8333, 0.3766], ["N", 0.5, 0.3333, 0.3766], ["N", 0.6667, 0.6667, 0.3766], ["N", 0.8333, 1.0, 0.3766], ["N", 0.6667, 0.1667, 0.3766], ["N", 0.8333, 0.5, 0.3766], ["N", 0.0, 0.8333, 0.3766], ["N", 1.0, 0.3333, 0.3766], ["H", 0.3333, 1.0, 0.3541], ["H", 0.1667, 0.1667, 0.3541], ["H", 0.3333, 0.5, 0.3541], ["H", 0.5, 0.8333, 0.3541], ["H", 0.6667, 0.6667, 0.3541], ["H", 0.6667, 0.1667, 0.3541], ["H", 0.8333, 0.5, 0.3541], ["H", 0.0, 0.8333, 0.3541], ["H", 1.0, 0.3333, 0.3541], ["Ga", 0.0021, 0.504, 0.0007], ["Ga", 0.1778, 0.8322, 0.0001], ["Ga", 0.0062, 0.0034, 0.9999], ["Ga", 0.1677, 0.3359, 0.0008], ["Ga", 0.3317, 0.6583, 0.0006], ["Ga", 0.3388, 0.1655, 0.9993], ["Ga", 0.5087, 0.4928, 0.9987], ["Ga", 0.6647, 0.8301, 0.0059], ["Ga", 0.5072, 0.9943, 0.0001], ["Ga", 0.6716, 0.3367, 0.9966], ["Ga", 0.8325, 0.6794, 0.9977], ["Ga", 0.8321, 0.1681, 0.0001], ["N", 0.1704, 0.6655, 0.0156], ["N", 0.3422, 0.0001, 0.0146], ["N", 0.1705, 0.1688, 0.0138], ["N", 0.341, 0.4963, 0.0134], ["N", 0.4964, 0.825, 0.0159], ["N", 0.5045, 0.3281, 0.0145], ["N", 0.665, 0.6644, 0.0153], ["N", 0.834, 0.9991, 0.014], ["N", 0.6668, 0.166, 0.0137], ["N", 0.8344, 0.5098, 0.0121], ["N", 0.0074, 0.8362, 0.0124], ["N", 0.9975, 0.3334, 0.0148], ["Ga", 0.1671, 0.6668, 0.0579], ["Ga", 0.3349, 0.0007, 0.0572], ["Ga", 0.168, 0.1674, 0.057], ["Ga", 0.3351, 0.4996, 0.0569], ["Ga", 0.4981, 0.8324, 0.0586], ["Ga", 0.5008, 0.3321, 0.057], ["Ga", 0.6661, 0.6646, 0.0582], ["Ga", 0.8345, 0.0013, 0.0578], ["Ga", 0.6662, 0.1672, 0.0568], ["Ga", 0.8327, 0.5013, 0.0561], ["Ga", 0.0011, 0.8331, 0.0565], ["Ga", 0.9995, 0.3336, 0.0575], ["N", 0.0, 0.5, 0.0716], ["N", 0.1667, 0.8333, 0.0716], ["N", 0.0, 0.0, 0.0716], ["N", 0.1667, 0.3333, 0.0716], ["N", 0.3333, 0.6667, 0.0716], ["N", 0.3333, 0.1667, 0.0716], ["N", 0.5, 0.5, 0.0716], ["N", 0.6667, 0.8333, 0.0716], ["N", 0.5, 0.0, 0.0716], ["N", 0.6667, 0.3333, 0.0716], ["N", 0.8333, 0.6667, 0.0716], ["N", 0.8333, 0.1667, 0.0716], ["Ga", 0.0, 0.5, 0.1149], ["Ga", 0.1667, 0.8333, 0.1149], ["Ga", 0.0, 0.0, 0.1149], ["Ga", 0.1667, 0.3333, 0.1149], ["Ga", 0.3333, 0.6667, 0.1149], ["Ga", 0.3333, 0.1667, 0.1149], ["Ga", 0.5, 0.5, 0.1149], ["Ga", 0.6667, 0.8333, 0.1149], ["Ga", 0.5, 0.0, 0.1149], ["Ga", 0.6667, 0.3333, 0.1149], ["Ga", 0.8333, 0.6667, 0.1149], ["Ga", 0.8333, 0.1667, 0.1149], ["N", 0.1667, 0.6667, 0.129], ["N", 0.3333, 1.0, 0.129], ["N", 0.1667, 0.1667, 0.129], ["N", 0.3333, 0.5, 0.129], ["N", 0.5, 0.8333, 0.129], ["N", 0.5, 0.3333, 0.129], ["N", 0.6667, 0.6667, 0.129], ["N", 0.8333, 1.0, 0.129], ["N", 0.6667, 0.1667, 0.129], ["N", 0.8333, 0.5, 0.129], ["N", 0.0, 0.8333, 0.129], ["N", 1.0, 0.3333, 0.129], ["Ga", 0.1667, 0.6667, 0.1723], ["Ga", 0.3333, 1.0, 0.1723], ["Ga", 0.1667, 0.1667, 0.1723], ["Ga", 0.3333, 0.5, 0.1723], ["Ga", 0.5, 0.8333, 0.1723], ["Ga", 0.5, 0.3333, 0.1723], ["Ga", 0.6667, 0.6667, 0.1723], ["Ga", 0.8333, 1.0, 0.1723], ["Ga", 0.6667, 0.1667, 0.1723], ["Ga", 0.8333, 0.5, 0.1723], ["Ga", 0.0, 0.8333, 0.1723], ["Ga", 1.0, 0.3333, 0.1723], ["N", 0.0, 0.5, 0.1865], ["N", 0.1667, 0.8333, 0.1865], ["N", 0.0, 0.0, 0.1865], ["N", 0.1667, 0.3333, 0.1865], ["N", 0.3333, 0.6667, 0.1865], ["N", 0.3333, 0.1667, 0.1865], ["N", 0.5, 0.5, 0.1865], ["N", 0.6667, 0.8333, 0.1865], ["N", 0.5, 0.0, 0.1865], ["N", 0.6667, 0.3333, 0.1865], ["N", 0.8333, 0.6667, 0.1865], ["N", 0.8333, 0.1667, 0.1865], ["Ga", 0.0, 0.5, 0.2298], ["Ga", 0.1667, 0.8333, 0.2298], ["Ga", 0.0, 0.0, 0.2298], ["Ga", 0.1667, 0.3333, 0.2298], ["Ga", 0.3333, 0.6667, 0.2298], ["Ga", 0.3333, 0.1667, 0.2298], ["Ga", 0.5, 0.5, 0.2298], ["Ga", 0.6667, 0.8333, 0.2298], ["Ga", 0.5, 0.0, 0.2298], ["Ga", 0.6667, 0.3333, 0.2298], ["Ga", 0.8333, 0.6667, 0.2298], ["Ga", 0.8333, 0.1667, 0.2298], ["N", 0.1667, 0.6667, 0.2439], ["N", 0.3333, 1.0, 0.2439], ["N", 0.1667, 0.1667, 0.2439], ["N", 0.3333, 0.5, 0.2439], ["N", 0.5, 0.8333, 0.2439], ["N", 0.5, 0.3333, 0.2439], ["N", 0.6667, 0.6667, 0.2439], ["N", 0.8333, 1.0, 0.2439], ["N", 0.6667, 0.1667, 0.2439], ["N", 0.8333, 0.5, 0.2439], ["N", 0.0, 0.8333, 0.2439], ["N", 1.0, 0.3333, 0.2439], ["H", 0.3333, 1.0, 0.2665], ["H", 0.1667, 0.1667, 0.2665], ["H", 0.3333, 0.5, 0.2665], ["H", 0.5, 0.8333, 0.2665], ["H", 0.6667, 0.6667, 0.2665], ["H", 0.6667, 0.1667, 0.2665], ["H", 0.8333, 0.5, 0.2665], ["H", 0.0, 0.8333, 0.2665], ["H", 1.0, 0.3333, 0.2665], ["O", 0.3354, 0.899, 0.7135], ["Be", 0.1873, 0.278, 0.8945], ["O", 0.2423, 0.8622, 0.9614], ["Be", 0.5852, 0.4607, 0.8426], ["Be", 0.1464, 0.3579, 0.6918], ["Be", 0.5829, 0.9247, 0.7788], ["O", 0.1055, 0.3157, 0.8071], ["O", 0.9601, 0.4966, 0.6621], ["O", 0.5781, 0.4721, 0.9626], ["Ga", 0.1727, 0.116, 0.6861], ["O", 0.4684, 0.9967, 0.8705], ["O", 0.9246, 0.8595, 0.7662], ["O", 0.1533, 0.7999, 0.6595], ["O", 0.0482, 0.034, 0.8121], ["O", 0.2304, 0.0592, 0.717], ["Be", 0.3762, 0.3529, 0.8673], ["O", 0.7641, 0.9294, 0.9261], ["O", 0.5826, 0.5685, 0.9145], ["Be", 0.5853, 0.5679, 0.724], ["Ga", 0.4071, 0.1059, 0.8496], ["O", 0.1932, 0.1843, 0.7657], ["Ga", 0.9679, 0.6583, 0.6763], ["O", 0.9297, 0.9756, 0.872], ["Be", 0.3068, 0.5336, 0.7326], ["Be", 0.3016, 0.0116, 0.9471], ["Ga", 0.3056, 0.8069, 0.7485], ["Be", 0.6449, 0.3346, 0.8763], ["O", 0.6226, 0.4771, 0.7039], ["Ga", 0.9567, 0.7312, 0.7469], ["O", 0.4857, 0.758, 0.8463], ["O", 0.6242, 0.3293, 0.7688], ["Ga", 0.8337, 0.9448, 0.7493], ["Ga", 0.7955, 0.1407, 0.7904], ["O", 0.3608, 0.0597, 0.7567], ["O", 0.3648, 0.7048, 0.665], ["Be", 0.8274, 0.6041, 0.885], ["Be", 0.401, 0.5916, 0.8382], ["Ga", 0.8849, 0.4819, 0.9371], ["Be", 0.356, 0.4384, 0.6716], ["O", 0.3846, 0.5415, 0.8031], ["O", 0.7938, 0.741, 0.9608], ["O", 0.3807, 0.9999, 0.9207], ["O", 0.8045, 0.1972, 0.6659], ["O", 0.8238, 0.588, 0.92], ["Be", 0.0446, 0.3904, 0.7381], ["O", 0.8535, 0.2941, 0.8136], ["Ga", 0.7902, 0.3831, 0.7482], ["Be", 0.3521, 0.8986, 0.8938], ["O", 0.1507, 0.4964, 0.9119], ["O", 0.2189, 0.8113, 0.8238], ["O", 0.798, 0.6323, 0.6589], ["O", 0.2511, 0.5298, 0.8526], ["O", 0.3136, 0.6428, 0.9598], ["O", 0.8368, 0.9305, 0.709], ["O", 0.9402, 0.7384, 0.8686], ["O", 0.6527, 0.1049, 0.9175], ["O", 0.8056, 0.8039, 0.8243], ["Ga", 0.379, 0.8187, 0.9431], ["O", 0.8839, 0.3428, 0.9157], ["O", 0.9789, 0.7511, 0.7081], ["Be", 0.5113, 0.5467, 0.7891], ["Be", 0.6549, 0.0985, 0.88], ["O", 0.4428, 0.0612, 0.8135], ["Be", 0.2243, 0.4679, 0.7938], ["O", 0.5758, 0.698, 0.7069], ["Be", 0.5269, 0.1335, 0.9169], ["O", 0.0201, 0.0136, 0.6613], ["O", 0.5537, 0.5359, 0.757], ["O", 0.5488, 0.9398, 0.9623], ["Be", 0.244, 0.0961, 0.7506], ["Be", 0.5486, 0.8009, 0.7299], ["O", 0.5014, 0.5085, 0.6576], ["O", 0.8266, 0.1483, 0.9586], ["O", 0.193, 0.4199, 0.7517], ["Be", 0.8596, 0.8186, 0.8612], ["Ga", 0.1221, 0.8224, 0.8569], ["Be", 0.6999, 0.6067, 0.9384], ["Be", 0.6375, 0.3439, 0.6967], ["Ga", 0.6402, 0.0998, 0.6899], ["Ga", 0.0887, 0.0827, 0.851], ["O", 0.4714, 0.2925, 0.852], ["Ga", 0.4862, 0.3776, 0.9266], ["O", 0.4755, 0.0185, 0.6592], ["O", 0.3746, 0.6947, 0.7306], ["Be", 0.5873, 0.6154, 0.883], ["O", 0.1392, 0.233, 0.7094], ["O", 0.6099, 0.312, 0.6601], ["Be", 0.1638, 0.5068, 0.9467], ["Be", 0.513, 0.8654, 0.8721], ["Ga", 0.5204, 0.1466, 0.7782], ["O", 0.0353, 0.3921, 0.7043], ["O", 0.3441, 0.1556, 0.9593], ["Be", 0.1283, 0.37, 0.8447], ["Be", 0.7903, 0.6587, 0.815], ["O", 0.642, 0.8522, 0.7573], ["O", 0.9251, 0.1113, 0.7704], ["Be", 0.8792, 0.9368, 0.6771], ["O", 0.2034, 0.7703, 0.8852], ["O", 0.3267, 0.1632, 0.6604], ["Be", 0.8493, 0.2962, 0.8481], ["O", 0.12, 0.5342, 0.7987], ["Be", 0.6576, 0.4869, 0.772], ["O", 0.0376, 0.5348, 0.961], ["Be", 0.85, 0.8883, 0.9463], ["Be", 0.9002, 0.3605, 0.6857], ["Be", 0.0099, 0.3542, 0.8973], ["Ga", 0.6757, 0.8587, 0.8376], ["O", 0.6826, 0.9732, 0.8726], ["O", 0.6381, 0.5329, 0.8079], ["O", 0.9925, 0.3463, 0.8623], ["O", 0.5971, 0.9287, 0.7035], ["Be", 0.0755, 0.1621, 0.7904], ["O", 0.8145, 0.5582, 0.7577], ["Ga", 0.327, 0.8456, 0.6761], ["Be", 0.9472, 0.877, 0.8016], ["O", 0.7122, 0.4919, 0.8651], ["Be", 0.3634, 0.9002, 0.8088], ["O", 0.5142, 0.1677, 0.7037], ["O", 0.2045, 0.3521, 0.6591], ["O", 0.2156, 0.0179, 0.8599], ["O", 0.9895, 0.0163, 0.9591], ["Be", 0.7707, 0.2355, 0.9367], ["O", 0.7103, 0.7629, 0.8759], ["O", 0.4137, 0.8516, 0.7817], ["O", 0.9345, 0.3621, 0.7611], ["O", 0.9478, 0.713, 0.8083], ["O", 0.0421, 0.2243, 0.9065], ["O", 0.3355, 0.3234, 0.9026], ["O", 0.1978, 0.273, 0.859], ["Be", 0.6444, 0.5388, 0.6727], ["O", 0.7347, 0.8664, 0.6602], ["O", 0.3286, 0.4914, 0.7011], ["O", 0.1238, 0.7393, 0.7599], ["O", 0.7063, 0.2416, 0.8644], ["Be", 0.1758, 0.2699, 0.7422], ["O", 0.6764, 0.9721, 0.8087], ["O", 0.7365, 0.3307, 0.9594], ["Be", 0.6862, 0.0067, 0.9393], ["Be", 0.3693, 0.053, 0.7213], ["O", 0.5638, 0.2813, 0.9077], ["O", 0.1415, 0.3513, 0.9612], ["Be", 0.4186, 0.6555, 0.6944], ["Ga", 0.2482, 0.627, 0.8844], ["O", 0.4846, 0.5171, 0.8575], ["Be", 0.4684, 0.1711, 0.6699], ["Ga", 0.0882, 0.6767, 0.799], ["Ga", 0.0052, 0.1828, 0.9445], ["O", 0.7744, 0.3418, 0.7079], ["Be", 0.9974, 0.3799, 0.7965], ["Be", 0.778, 0.9234, 0.8908], ["O", 0.4172, 0.7881, 0.903], ["Be", 0.6824, 0.8538, 0.6933], ["O", 0.6435, 0.0916, 0.7653]]}, "definitions": "The barrier for holes is the channel's valence edge less the insulator's, and that for electrons is the insulator's conduction edge less the channel's. By our own rule, the glass's valence edge passes over one filled level for every 20 anions, which in oxides usually puts it 0.2 to 0.7 eV under the highest, and with nitrogen can put it further. Its conduction edge passes over up to as many empty levels that are spread over fewer than ten atoms.", "run_times": ["r²SCAN and HSE06 on the channel's crystal (4 atoms): 11 s on 16 vCPUs (Intel Xeon).", "melt, quench and vibrations of the glass with PET-MAD, 6 runs (142 atoms): 1,276 to 2,958 s each on 4 vCPUs (AMD EPYC, Intel Xeon).", "r²SCAN relaxation of the glass in the DFT code, 6 runs (142 atoms): 144 to 453 s each on 16 vCPUs (AMD EPYC).", "levels of the glass in the DFT code, once with HSE06 and twice with dielectric-dependent PBE0, 6 runs (142 atoms): 230 to 778 s each on 16 vCPUs (AMD EPYC, Intel Xeon).", "melt and quench of the insulator on the channel with PET-MAD, 10 runs (321 atoms): 664 to 4,198 s each on 16 vCPUs (AMD EPYC, Intel Xeon).", "r²SCAN relaxation of the stack in the DFT code, 10 runs (411 atoms): 294 to 459 s each on 16 vCPUs (AMD EPYC, Intel Xeon)."]}